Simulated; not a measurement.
{"formula": "SrIrSn2Ge", "space_group": "I4mm", "property": "electric field gradients and quadrupole couplings", "method": {"name": "r²SCAN", "program": "dft", "known_error": "These runs use's own PAW data, which differ from the ground state's."}, "notes": ["The gradients are for atoms at rest. Vzz is the tensor's principal value of largest size. A coupling is the size of eQVzz/h, for the isotope's tabulated quadrupole moment Q (Stone, IAEA, INDC(NDS)-0833, 2021).", "Spin–orbit coupling is left out, which can move the gradients at and beside Ir and Sn. In our tests it moved some heavy elements' by next to nothing, and Bi's in Bi₂Se₃ by over half."], "caution": "Some of these results are doubtful; see the notes after them.", "values": {"sites": {"Sr": {"Vzz_1e21_V_per_m2": 1.51, "asymmetry": 0.0, "isotope": "87Sr", "quadrupole_coupling_size_MHz": 11.1, "highest_NQR_line_MHz": 1.85}, "Ir": {"Vzz_1e21_V_per_m2": -2.03, "asymmetry": 0.0, "Vzz_axis": "along c (towards a neighbouring Ge)", "isotope": "191Ir", "quadrupole_coupling_size_MHz": 40.1, "highest_NQR_line_MHz": 20.0}, "Sn": {"Vzz_1e21_V_per_m2": 28.8, "asymmetry": 0.14}, "Ge": {"Vzz_1e21_V_per_m2": -12.6, "asymmetry": 0.0, "isotope": "73Ge", "quadrupole_coupling_size_MHz": 59.7, "highest_NQR_line_MHz": 9.96}}}, "structure": {"cell": {"a": 4.714, "c": 10.757}, "sites": [["Sr", "2a", 0, 0, 0], ["Ir", "2a", 0, 0, 0.3542], ["Sn", "4b", 0, 0.5, 0.2436], ["Ge", "2a", 0, 0, 0.5735]], "relaxed_in": "r²SCAN", "starting_structure": "a calculated one from the Open Quantum Materials Database"}, "ground_state": {"method": "r²SCAN", "program": "dft", "energy_above_hull_meV_per_atom": 9, "magnetic_order": "none"}, "notes_on_the_results": {"notes": ["At Ir, a coarser mesh of k-points changes the gradient by 12%.", "By Löwdin's projections in the DFT code, Ir's d orbitals hold 8.19 electrons, and dxy + dx²−y² − (dxz + dyz)/2 − dz² is +0.01, with z along the axis of Vzz. These counts move charge from anions to cations, so they compare only between sites with like neighbours, and to about 0.03 electron. A positive imbalance makes Vzz more positive, but uneven p orbitals, which aren't counted, often outweigh it.", "The gradient at Ir is less sure than the known error says.", "At Sr, Sn and Ge, a coarser mesh of k-points may change the gradient by up to a quarter, or by 0.04 × 10²¹ V/m² where it is small."]}, "run_times": {"this_property": ["r²SCAN single point with electric field gradients (5 atoms, 3,456 k-points): 52 s on 4 vCPUs (Intel Xeon).", "r²SCAN single point with electric field gradients on a coarser k-mesh as a check (5 atoms, 1,600 k-points): 23 s on 4 vCPUs (Intel Xeon).", "r²SCAN single point (5 atoms, 864 k-points): 31 s on 4 vCPUs (AMD EPYC).", "Together these used 7.1 vCPU-minutes."]}}